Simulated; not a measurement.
{"formula": "MgFeTeO6", "space_group": "P312", "property": "electric field gradients and quadrupole couplings", "method": {"name": "r²SCAN+U (U = 2.5 eV on Fe)", "program": "dft", "known_error": "In our tests on 74 crystals, none a known magnet or with a U, 83 quadrupole couplings lay typically 10% from the measured ones, but small ones can be far off, and in four salts with nearly degenerate d orbitals Fe's Mössbauer splittings were mostly 1.6 to 3 times too large."}, "notes": ["The gradients are for atoms at rest. Vzz is the tensor's principal value of largest size. A coupling is the size of eQVzz/h, for the isotope's tabulated quadrupole moment Q (Stone, IAEA, INDC(NDS)-0833, 2021).", "Spin–orbit coupling is left out, which can move the gradients at and beside Te. In our tests it moved some heavy elements' by next to nothing, and Bi's in Bi₂Se₃ by over half.", "The remaining notes are on the crystal's structure and ground state.", "In our tests on oxides, the gap in r²SCAN with a U missed measured ones by 0.5 eV on average, and was about as often too wide as too narrow.", "r²SCAN+U can choose the wrong magnetic order, or give one to a crystal that really has none."], "caution": "Some of these results are doubtful; see the notes after them.", "values": {"sites": {"Mg": {"Vzz_1e21_V_per_m2": 0.9, "asymmetry": 0.19, "Vzz_axis": "towards a neighbouring O", "isotope": "25Mg", "quadrupole_coupling_size_MHz": 4.34, "highest_NQR_line_MHz": 1.29}, "Fe": {"Vzz_1e21_V_per_m2": -2.22, "asymmetry": 0.95}, "Te": {"Vzz_1e21_V_per_m2": 9.04, "asymmetry": 0.11}, "O": {"Vzz_1e21_V_per_m2": -11.4, "asymmetry": 0.51, "isotope": "17O", "quadrupole_coupling_size_MHz": 7.03, "highest_NQR_line_MHz": 2.01}}}, "structure": {"cell": {"a": 5.022, "c": 4.543}, "sites": [["Mg", "1a", 0, 0, 0], ["Fe", "1d", "1/3", "2/3", 0.5], ["Te", "1f", "2/3", "1/3", 0.5], ["O", "6l", -0.0023, 0.3539, 0.7313]], "relaxed_in": "r²SCAN+U (U = 2.5 eV on Fe)", "starting_structure": "a guess, made by putting other elements into a structure that a learned potential had relaxed, and scaling its cell"}, "ground_state": {"method": "r²SCAN+U", "program": "dft", "energy_above_hull_meV_per_atom": 101, "magnetic_order": "antiferromagnetic"}, "notes_on_the_results": {"notes": ["The gradients are those of the magnetic state, whose order, uneven filling of the orbitals or slight distortion can give a site a gradient or an asymmetry that the structure's symmetry forbids. Where it makes a site's atoms differ, the largest is given. Vzz runs from −11.4 to +10.4 at O. An NQR line leaves out the hyperfine field of that order, which would split it.", "Where the asymmetry is near 1, Vzz's sign and axis say little.", "The remaining notes are on the crystal's structure and ground state.", "In its magnetic order, a distortion strains the crystal by up to 2.6% and shifts atoms by up to 0.07 Å, which is averaged out in the structure that is given.", "The electrons with a U may settle in several states, and this is the lowest that a search found in this cell."]}, "run_times": {"this_property": ["r²SCAN+U single point with electric field gradients (18 atoms, 180 k-points, spin-polarised): 29 s on 16 vCPUs (AMD EPYC)."]}}